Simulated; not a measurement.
{"formula": "C8H10ClN3O", "space_group": "P-1", "property": "spin–orbit splittings at the band edges", "method": {"name": "r²SCAN with spin–orbit coupling", "program": "dft", "known_error": "In our tests on 11 semiconductors with no atom heavier than tellurium, r²SCAN's split-off energies were typically 5% under the measured ones (in Carrier and Wei, arXiv:cond-mat/0403409), while its gaps are usually too narrow, and its spin splittings have had only one test against measurement (Sakano et al., arXiv:1205.3005)."}, "notes": ["The bands, and so the gap, were made self-consistent with spin–orbit coupling, with no atom moved.", "The crystal has an inversion, which with time reversal keeps every level twofold, so no band's spins are split.", "Coordinates of k are in the reciprocal axes of the conventional cell.", "The remaining notes are on the crystal's structure and ground state.", "In a crystal of molecules, the gap in r²SCAN+rVV10 was typically 35 to 45% narrower than by G₀W₀ in our tests."], "caution": "The crystal's structure or ground state is in some doubt; see the notes after the results.", "structure": {"cell": {"a": 7.018, "b": 8.367, "c": 8.596, "alpha": 114.5, "beta": 99.88, "gamma": 90.13}, "sites": [["C", "2i", 0.0016, 0.3319, 0.0912], ["C", "2i", 0.0212, 0.4873, 0.2425], ["C", "2i", 0.1197, 0.4783, 0.6558], ["C", "2i", 0.1244, 0.1334, 0.8154], ["C", "2i", 0.1369, 0.2855, 0.9728], ["C", "2i", 0.2784, 0.6004, 0.7017], ["C", "2i", 0.2844, 0.1549, 0.7517], ["C", "2i", 0.2926, 0.7526, 0.8515], ["H", "2i", 0.0137, 0.0249, 0.7546], ["H", "2i", 0.1082, 0.3556, 0.5399], ["H", "2i", 0.1456, 0.5805, 0.2773], ["H", "2i", 0.1803, 0.8962, 0.0647], ["H", "2i", 0.3367, 0.8958, 0.3611], ["H", "2i", 0.3339, 0.0733, 0.6346], ["H", "2i", 0.3908, 0.5783, 0.6251], ["H", "2i", 0.4115, 0.8533, 0.8972], ["H", "2i", 0.4485, 0.8151, 0.4814], ["H", "2i", 0.5046, 0.3658, 0.8565], ["O", "2i", 0.3497, 0.7873, 0.3771], ["N", "2i", 0.1558, 0.7817, 0.9501], ["N", "2i", 0.2953, 0.3931, 0.0033], ["N", "2i", 0.3811, 0.3096, 0.8673], ["Cl", "2i", 0.3159, 0.1232, 0.2916]], "relaxed_in": "r²SCAN+rVV10", "starting_structure": "a measured one from the Crystallography Open Database"}, "values": {"r²SCAN_gap_without_the_coupling_eV": 2.99, "r²SCAN_gap_with_the_coupling_eV": 2.99, "valence_top_at": "near k = (0.25, −0.33, 0)", "conduction_bottom_at": "Γ", "valence_spin_splitting_meV": 0, "valence_spin_splitting_coefficient_α_eV_Å": 0, "conduction_spin_splitting_meV": 0, "conduction_spin_splitting_coefficient_α_eV_Å": 0}, "ground_state": {"method": "r²SCAN+rVV10", "program": "dft", "energy_above_hull_meV_per_atom": 214, "magnetic_order": "none"}, "notes_on_the_results": {"notes": ["Without the coupling, neither edge is a threefold level that lies clear of the other bands, so no split-off energy is given.", "The remaining notes are on the crystal's structure and ground state.", "The crystal's relaxation moved far from the starting structure."]}, "run_times": {"this_property": ["r²SCAN single point, 2 runs (46 atoms): 7 s (36 k-points) and 16 s (96 k-points) on 16 vCPUs (AMD EPYC).", "r²SCAN single point with band energies, 2 runs (46 atoms, 36 k-points): 9 s (bands at 37 k-points) and 17 s (bands at 93 k-points) on 16 vCPUs (AMD EPYC).", "r²SCAN+SOC single point with band energies (46 atoms, 36 k-points, with a search for the band edges over many further k-points): 23 s on 16 vCPUs (AMD EPYC).", "Together these used 19 vCPU-minutes."]}}